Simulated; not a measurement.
{"formula": "PbCl2", "space_group": "Pnma", "property": "orbital make-up of the electronic states", "method": {"name": "r²SCAN+rVV10, with Löwdin's projections of the states", "program": "our DFT code", "known_error": "In our tests on 61 crystals, our DFT code and VASP agreed within 0.05 eV on a centre and 1 point on a share nine times in ten, but another choice of orbitals often changes a share by 10 to 60% of itself, and typically moves a centre by 0.1 eV, or by 0.3 for an early metal's d and 0.7 for a metal's p."}, "notes": ["Our DFT code projects the states on free atoms' orbitals, made orthogonal by Löwdin's method, and our own script averages over energy, so counts and shares are approximate.", "A shell's centre is the mean energy of the middle 80% of its filled states, over all its element's atoms, and its marks are the means around their 10% and 90% points. Its count includes its share of the bonds, so a formally empty shell has one too.", "Energies are from the valence-band top, and states are counted down to −17 eV. A shell may have gaps between its marks, so its centre is a mean and needn't be a level. Weight in a distant band can pull a mark far out, and the centre too.", "The shares of the highest filled and the lowest empty state are means over any states that are degenerate with them. Those within 0.3 eV can differ, since a flatter band nearby can outweigh that state.", "The rest of the states lies in shells that aren't named, such as most elements' outer s, or in no orbital, as between the atoms.", "These states are calculated without spin–orbit coupling, which would split Pb 6p.", "The remaining notes are on the crystal's structure and ground state.", "Without spin–orbit coupling, the gap in r²SCAN+rVV10 of a halide of Tl or Pb is typically about 10% too narrow.", "With spin–orbit coupling a gap in r²SCAN+rVV10 is usually too narrow, so it needn't be nearer the real one than the gap without."], "values": {"filled_shells": {"Pb 6s": {"electrons_per_atom": 2.0, "centre_eV": -5.63, "lower_mark_eV": -7.0, "upper_mark_eV": -0.4}, "Pb 6p": {"electrons_per_atom": 1.2, "centre_eV": null, "lower_mark_eV": null, "upper_mark_eV": -1.2}, "Cl 3p": {"electrons_per_atom": 5.5, "centre_eV": -1.48, "lower_mark_eV": -3.3, "upper_mark_eV": -0.3}}, "shares_within_0.3_eV_of_the_valence_band_top_percent": {"Cl 3p": 83, "Pb 6s": 15, "Pb 6p": 1, "the rest": 1}, "shares_within_0.3_eV_of_the_conduction_band_bottom_percent": {"Pb 6p": 78, "Cl 3p": 9, "Pb 6s": 1, "the rest": 12}, "shares_of_the_highest_filled_state_percent": {"Cl 3p": 77, "Pb 6s": 21, "Pb 6p": 2, "the rest": 1}, "shares_of_the_lowest_empty_state_percent": {"Pb 6p": 80, "Cl 3p": 7, "Pb 6s": 1, "the rest": 13}}, "structure": {"cell": {"a": 7.564, "b": 4.52, "c": 9.05}, "sites": [["Pb", "4c", 0.2382, 0.25, 0.0966], ["Cl", "4c", 0.0207, 0.25, 0.8382], ["Cl", "4c", 0.1422, 0.25, 0.4247]], "relaxed_in": "r²SCAN+rVV10", "starting_structure": "a measured one from the Crystallography Open Database"}, "ground_state": {"method": "r²SCAN+rVV10", "program": "our DFT code", "energy_above_hull_meV_per_atom": 0, "magnetic_order": "none"}, "notes_on_the_results": {"notes": ["Part of Pb 6p lies far down, among the s bands, which pull its lower mark down to −13.9 eV, and can pull its centre too, which comes out at −4.13 eV, so neither is given as a value."]}, "run_times": {"this_property": ["Our DFT code, r²SCAN+rVV10 single point with density of states (12 atoms, 72 k-points, 576-point k-mesh for the density of states): 25 s on 16 vCPUs (AMD EPYC)."]}}